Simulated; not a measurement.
{"what": "Modifying a surface, as before an etch: added H, on 4H-SiC(0001), with one H on each top Si atom", "coverage": "8 H atoms in the cell, which is 8.1 per nm², or 2/3 for each (1×1) cell of the unreconstructed face", "series": "The coverage changes, through 2, 4, 6, 8 and 12 in the cell.", "method": "Plane-wave PAW DFT in our DFT code, with a smooth cutoff centred on 570 eV, a Γ-centred 3×3 mesh, a dipole correction, and Gaussian smearing of 0.02 eV, extrapolated to zero. Slabs and gases were relaxed in r²SCAN+rVV10. RPBE, rev-vdW-DF2 and HSE06 are single points on the r²SCAN+rVV10 structures and lattice, and of those only rev-vdW-DF2 has dispersion. The cell keeps the untreated lattice, so a modified layer can be strained. Energies have no zero-point, thermal or spin–orbit terms, and none is a barrier. Each slab's energy had a search for lower electronic states, spin-polarised ones included (a lighter one in HSE06). Each gas is the lowest of a few shapes, in each functional's own lowest spin, which needn't be the measured ground state.", "starting_surface": "C₄₈H₂₄Si₄₈, over 98.3 Å². The slab was cut from the bulk crystal, with 4 bilayers and an H-capped back. The lowest bilayer and its H are held. It ends on a hexagonally stacked bilayer, which is one of this polytype's two sorts of terrace.", "search": "Basin hopping with short anneals, on the learned potentials PET-MAD-XS and PET-MAD-S (1.6), which have no spin, tried 11,015 structures, with the added atoms on the surface, in its bonds and beneath it. From the lowest, 200 more were tried on another learned potential. The lowest structures at a neighbouring coverage (after a further search) were also tried here, first on a learned potential. The surface's own atoms could move, but none was added or lost. A structure didn't count if a molecule had come off (but for a hydride that hydrogen bonds hold), if two like added atoms had bonded, if one lay among the held atoms, or if it stood over 6 Å above the starting top. DFT calculated 20 of them and relaxed 12, with PET-MAD-S choosing the optimiser's steps. The lowest in this cell needn't be the real surface's form, nor one that it can reach.", "known_errors": "This kind's check against measurements passed for structures, and missed for energies and levels. In r²SCAN+rVV10, 25 bond lengths of adatoms on metals, Si and Ge were off by a mean 1.3% (0.03 Å), and the commonest site was right in all 30 layers, though for I on Ni(100) the lowest structure was a rebuilt one, and not the measured overlayer. It overbound H, O, Cl and I on metals by a mean 12% of the bond to the free atom (0.41 eV in 14 cases, against a mark of 8%), and by 28% in the four with a halogen. On those 14, rev-vdW-DF2 erred by 12% and RPBE by 5%. They take the lowest calculated coverage, which can be below the measured one. In r²SCAN+rVV10, eight changes of a work function, ionisation energy or electron affinity were off by a mean 38% (0.51 eV, against a mark of 25%), and 11 of 12 measured signs were right. The largest error was 87% (2.6 eV), for O on diamond, where the search found a rebuilt layer that the real surface needn't have. No binding energy was checked on a semiconductor. Against nine measured enthalpies of reactions among main-group gases, the bare electronic energies were off by a mean 2% (0.16 eV) in r²SCAN+rVV10, 8% in RPBE, 5% in rev-vdW-DF2 and 2% in HSE06. Against four of tungsten's fluorides, which also lack spin–orbit coupling, r²SCAN+rVV10 overbound by a mean 7% (0.9 eV). Removal energies haven't been checked against measurements, and aren't etch rates. They can jump by several eV between coverages, with how well the hole heals. Of about 1,600 whose remaining atoms another calculation also reached, a fifth were over 10% lower with the rest in its lowest known form. RPBE's removal energies can be far below the others'. In one test each on Si, TiN and HfO₂, relaxing the slabs in RPBE at its own volume raised them by 1, 5 and 19% (up to 0.65 eV), which closed under a fifth of that difference. A second search, twice as hard and from another seed, ended over 0.05 eV a cell above or below the first in 3 of 78 plain overlayers, and in 33 of 76 rebuilt layers. Those 33 differed by a median 3% of the mean reaction energy (0.04 eV), and four by over 10%. On the same structures and one k-point, VASP differed from our DFT code by a mean 0.7% in both 173 reaction energies (0.01 eV) and 100 removal energies (0.03 eV). Lower structures can still have been missed. A rebuilt layer's shift of levels depends on the structure that its search ended in, which all the methods share. In 76 such layers a second search moved it by a mean 22% (0.24 eV) in r²SCAN+rVV10, and by up to 2 eV, with a change of sign. It moved 78 plain overlayers' shifts by a mean 4%, and seven of those by 0.05 to 0.5 eV.", "lowest_structure_in_r²SCAN+rVV10": "Back bonds broken in the cell: 8. Added atoms that lie beneath a neighbour: 0. Atoms other than H, N, O, S and halogens that lie over 1.2 Å from the starting places that they best match: 1 C (up to 5.3 Å; 1 lifted by over 1.5 Å, and at most 2.5) and 2 Si (up to 4.8 Å; 2 lifted by over 1.5 Å, and at most 3.6). New bonds among the surface's own atoms: 3 Si–Si and 1 C–Si.", "reaction_energies_eV (negative is downhill)": [{"reaction": "1/2 H₂(g) → H(surface)", "mean_from_the_starting_surface": {"r²SCAN+rVV10": 0.16, "RPBE": 0.14, "rev-vdW-DF2": 0.16, "HSE06": 0.13}, "methods_on_its_sign": "they agree", "mean_from_6_to_8_in_the_cell": {"r²SCAN+rVV10": 0.04, "RPBE": -0.2, "rev-vdW-DF2": 0.0, "HSE06": -0.04}}, {"reaction": "H(g) → H(surface)", "mean_from_the_starting_surface": {"r²SCAN+rVV10": -2.18, "RPBE": -2.14, "rev-vdW-DF2": -2.27, "HSE06": -2.13}, "methods_on_its_sign": "they agree"}], "taking_off_an_atom": {"about": "The energy to take one atom of the surface into the gas, alone or with ligands from within 5 Å. PET-MAD-S ranked up to 12 unlike atoms that have enough within that reach, mostly with only their own and the nearest others, and DFT relaxed what the easiest of those left behind. That had no further search, so each value is an upper bound on its reaction's energy in this cell. A lone atom was taken from a modified site. Bonds and moves are net changes, since a like atom can drop into the hole. Only these products were tried.", "from_this_surface": [{"leaves_as": "SiH₃(g)", "its_unpaired_electrons_in_r²SCAN+rVV10": 1, "energy_eV": {"r²SCAN+rVV10": 3.15, "RPBE": 2.84, "rev-vdW-DF2": 3.21, "HSE06": 3.11}, "methods_on_the_sign": "they agree", "bonds_cut": {"Si–Si": 1}, "its_ligands": "It had 3 of its 3 ligands already.", "atoms_tried": 10, "largest_move_of_the_rest_Å": 0.17}, {"leaves_as": "SiH₄(g)", "its_unpaired_electrons_in_r²SCAN+rVV10": 0, "energy_eV": {"r²SCAN+rVV10": 2.58, "RPBE": 2.16, "rev-vdW-DF2": 2.35, "HSE06": 2.43}, "methods_on_the_sign": "they agree", "bonds_cut": {"Si–Si": 1, "Si–H": 1}, "its_ligands": "It had 3 of its 4 ligands, and took 1 from other atoms.", "atoms_tried": 10, "largest_move_of_the_rest_Å": 0.71, "with_the_rest_in_its_lowest_known_form": {"about": "Another calculation reached a lower structure of the remaining atoms, by taking SiH₂ off the surface with added H (6 in the cell). Getting there from this one may take several hops, which weren't calculated.", "energy_eV": {"r²SCAN+rVV10": 0.54, "RPBE": 0.37, "rev-vdW-DF2": 0.54, "HSE06": 0.37}}}, {"leaves_as": "CH₄(g)", "its_unpaired_electrons_in_r²SCAN+rVV10": 0, "energy_eV": {"r²SCAN+rVV10": 3.08, "RPBE": 2.46, "rev-vdW-DF2": 3.07, "HSE06": 2.92}, "methods_on_the_sign": "they agree", "bonds_cut": {"C–Si": 1, "Si–H": 1}, "its_ligands": "It had 3 of its 4 ligands, and took 1 from other atoms.", "atoms_tried": 1, "largest_move_of_the_rest_Å": 0.05, "with_the_rest_in_its_lowest_known_form": {"about": "Another calculation reached a lower structure of the remaining atoms, by taking CF₄ off the surface with added HF (4 in the cell), in another structure of that surface. Getting there from this one may take several hops, which weren't calculated.", "energy_eV": {"r²SCAN+rVV10": 2.91, "RPBE": 2.74, "rev-vdW-DF2": 2.73, "HSE06": 2.77}}}], "from_the_starting_surface": [{"leaves_as": "SiH(g)", "its_unpaired_electrons_in_r²SCAN+rVV10": 1, "energy_eV": {"r²SCAN+rVV10": 8.94, "RPBE": 7.86, "rev-vdW-DF2": 8.6, "HSE06": 8.72}, "methods_on_the_sign": "they agree", "bonds_cut": {"C–Si": 3, "Si–H": 2}, "net_bonds_gained_by_the_rest": {"C–H": 1}, "its_ligands": "It had 1 of its 1 ligand, but by the net change it left 1 of those behind, and took 1 from other atoms.", "atoms_tried": 1, "largest_move_of_the_rest_Å": 1.93}]}, "the_modified_layer": {"about": "All in r²SCAN+rVV10, as means over each group. For the surface's own atoms, two numbers are the values before and after the modification. Bonds are judged by distance. A back bond joins two of the starting surface's atoms, other than H and terminal groups, and counts as broken once it's 25% longer or another atom has gone into it. ICOHP (more negative for a stronger covalent bond, and not a bond energy) and the bond order ICOBI come from our DFT code's own, still provisional projection, and compare only between bonds of the same elements. Bader's charges are left out where their basins are in doubt. Löwdin's depend on the projection, and show only trends. The starting surface already has atoms like the added ones, so which count as added, here and in the structure, goes only by matching their places, and differs from the net change. That also counts any contact that has only slipped across our limit for a bond, with hardly a move.", "added_atoms": [{"atoms": "6 H, bonded to 1 C", "height_over_those_Å": 0.42, "Bader_charge_e": 0.02, "Löwdin_charge_e": 0.19, "H–C": {"length_Å": 1.091, "ICOHP_eV": -8.63, "ICOBI": 0.91}}, {"atoms": "2 H, bonded to 1 Si", "height_over_those_Å": 0.62, "Bader_charge_e": -0.68, "Löwdin_charge_e": -0.06, "H–Si": {"length_Å": 1.485, "ICOHP_eV": -5.99, "ICOBI": 0.97}}], "net_change_in_the_count_of_H_atoms, by_their_bonds_to_atoms_other_than_H": {"H on C": 7, "H on Si": 1}, "lowest_and_highest_added_atom_over_the_starting_top_Å": [-1.72, 3.41], "mean_distance_to_the_nearest_like_added_atom_Å": {"H": 1.87}, "the_surface's_atoms": [{"atoms": "4 C, bonded to 1 H of the added atoms", "rise_Å": 0.01, "Bader_charge_e": [-2.89, -2.2], "change_of_Löwdin_charge_e": 0.07, "back_bonds_an_atom": {"before": 4.0, "kept": 3.0, "broken": 1.0}, "kept_back_bonds": {"to": "Si", "length_Å": [1.883, 1.866], "ICOHP_eV": [-7.08, -7.29], "ICOBI": [0.839, 0.851]}}, {"atoms": "1 lifted C, bonded to 2 H of the added atoms", "rise_Å": 2.55, "Bader_charge_e": [-2.89, -0.77], "change_of_Löwdin_charge_e": 0.26, "back_bonds_an_atom": {"before": 4.0, "kept": 0.0, "broken": 4.0, "new": {"Si": 1.0}}}, {"atoms": "1 lifted Si, bonded to 2 H of the added atoms", "rise_Å": 3.65, "Bader_charge_e": [2.87, null], "change_of_Löwdin_charge_e": -0.57, "back_bonds_an_atom": {"before": 3.0, "kept": 0.0, "broken": 3.0, "new": {"Si": 1.0}}}], "broken_back_bonds_in_the_cell": 8}, "levels_eV": {"about": "The edges are the highest filled and lowest empty levels on the mesh, from the vacuum over the top face. The whole slab's are often states of its untreated back, so the upper half's take only levels with a third or more of their weight above about the starting slab's middle, and can jump by 1 eV or more as a level crosses that share. They are a thin slab's, which may be surface states, and aren't the bulk's ionisation energy or electron affinity.", "edges": {"r²SCAN+rVV10": {"before": {"whole_slab": [-6.13, -3.29], "upper_half": [-6.39, -3.29]}, "after": {"whole_slab": [-5.71, -2.91], "upper_half": [-6.04, -2.91]}}, "HSE06": {"before": {"whole_slab": [-6.5, -3.08], "upper_half": [-6.76, -3.08]}, "after": {"whole_slab": [-6.1, -2.71], "upper_half": [-6.41, -2.71]}}}, "rise_of_the_vacuum_level_over_the_held_atoms'_potential": {"r²SCAN+rVV10": -0.43, "RPBE": -0.4, "rev-vdW-DF2": -0.42, "HSE06": -0.41}}, "other_structures": {"others_that_r²SCAN+rVV10_relaxed_to_within_0.01_to_0.2_eV_a_cell": 1}, "structure": {"about": "Relaxed in r²SCAN+rVV10, in Cartesian Å, and without its 60 deepest atoms.", "cell": [[10.652, 0.0, 0.0], [-5.326, 9.225, 0.0], [0.0, 0.0, 30.0]], "added": ["H 7.69 0.95 16.17", "H 7.51 3.00 14.90", "H -3.64 7.88 13.63", "H -2.32 6.72 13.61", "H -0.35 8.34 11.13", "H 2.07 6.94 11.13", "H 4.93 0.76 11.04", "H 3.52 7.73 11.04"], "others": ["Si 8.10 1.64 14.92", "H 9.58 1.74 14.89", "H -1.98 8.45 13.55", "C -2.66 7.67 13.20", "H 5.86 0.26 13.18", "H 2.57 8.25 13.16", "Si 7.34 0.41 13.08", "H -0.06 5.99 12.78", "H 2.66 4.54 12.78", "H 5.29 6.09 12.77", "H 2.62 1.53 12.77", "H 5.36 3.10 12.75", "H -0.03 0.06 12.75", "H -0.09 2.99 12.74", "H 7.96 4.46 12.74", "Si -2.69 7.63 11.33", "Si -0.07 6.01 11.29", "Si 2.63 4.56 11.28", "Si 5.31 6.11 11.28", "Si 2.63 1.51 11.28", "Si 5.31 3.08 11.26", "Si -5.31 9.21 11.26", "Si 7.96 4.50 11.25", "Si -0.07 3.00 11.25", "Si 7.84 1.27 10.94", "C -0.94 7.54 10.68", "C 7.09 6.08 10.68", "C 1.68 6.04 10.67", "C -3.54 9.19 10.67", "C 1.72 3.03 10.66", "C 4.37 1.61 10.65", "C 4.41 4.60 10.65", "C 4.53 7.67 10.65", "C -0.94 4.52 10.63", "C 7.06 2.98 10.60", "C 9.70 1.46 10.60", "Si 7.15 0.08 8.82", "Si -0.88 7.67 8.80", "Si 1.76 6.15 8.79", "Si 7.10 6.14 8.77", "Si 4.43 1.54 8.77", "Si 4.45 7.68 8.77", "Si -3.54 9.21 8.77", "Si 1.77 3.07 8.76", "Si 4.43 4.61 8.76", "Si -0.90 4.59 8.74", "Si 7.09 3.08 8.71", "Si -0.88 1.53 8.71", "C 5.34 0.00 8.20", "C 2.66 7.70 8.20", "C -2.66 7.68 8.14", "C 2.65 4.61 8.13", "C -0.01 6.14 8.13", "C 5.33 6.14 8.13", "C 2.66 1.53 8.13", "C -5.32 9.21 8.11", "C 7.98 4.61 8.11", "C 5.31 3.07 8.11", "C 0.00 3.07 8.11", "C 8.01 1.57 8.06"]}, "second_code": {"method": "r²SCAN+rVV10 single points on the same structures, in our DFT code and in VASP (600 eV), in eV. Both use one k-point, so they compare the codes and aren't converged values.", "1/2 H₂(g) → H(surface)": {"our DFT code": 0.16, "VASP": 0.16}, "taking off SiH₄(g)": {"our DFT code": 2.59, "VASP": 2.6}}, "run_times": ["r²SCAN+rVV10 relaxation of the starting surface in our DFT code, with other functionals' single points (120 atoms): 1,669 s on 16 vCPUs (Intel Xeon).", "r²SCAN+rVV10 relaxations of a gas in our DFT code, with other functionals' single points, 6 runs (1 to 5 atoms): 29 to 682 s each on 8 vCPUs (AMD EPYC).", "relaxations with the treatment undone, on the learned potential PET-MAD-S (1.6): 31 s on 16 vCPUs (Intel Xeon 6975P-C).", "r²SCAN+rVV10 relaxations of the surfaces that products leave behind, in our DFT code, with other functionals' single points, 3 runs (118 to 123 atoms): 731 to 5,982 s each on 16 vCPUs (AMD EPYC, Intel Xeon).", "HSE06 single points in our DFT code, from r²SCAN+rVV10's states (120 atoms): 1,717 s on 32 vCPUs (Intel Xeon).", "HSE06 single points in our DFT code, from r²SCAN+rVV10's states, 2 runs (118 to 128 atoms): 40 to 104 s each on one H100.", "basin hopping on the learned potentials PET-MAD-XS and PET-MAD-S (1.6), 3 runs (128 atoms): 2,418 to 4,091 s each on 16 vCPUs (AMD EPYC, Intel Xeon).", "relaxations with a learned potential, and not DFT, 2 runs (128 atoms): 3 to 24 s each on one shared H100.", "r²SCAN+rVV10 relaxations of a coverage's candidates in our DFT code, with other functionals' single points (128 atoms): 1,943 s on 16 vCPUs (AMD EPYC).", "a look for atoms to remove, on the learned potential PET-MAD-S (1.6): 74 s on 16 vCPUs (AMD EPYC).", "single point with r²SCAN+rVV10 in our DFT code, 3 runs (120 to 128 atoms): 65 to 175 s each on 16 vCPUs (AMD EPYC, Intel Xeon)."]}